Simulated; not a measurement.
{"formula": "Ca2FeNbO6", "space_group": "P2_1/c", "property": "orbital make-up of the electronic states", "method": {"name": "r²SCAN+U (U = 2.5 eV on Fe), with Löwdin's projections of the states", "program": "our DFT code", "known_error": "In our tests on eleven compounds of Cr to Ni, VASP's U, which acts on other orbitals than our DFT code's, gave the d states 1 to 9 points more of the valence edge, in one made the lowest empty state another band's, and moved the d states' centre up by up to 0.4 eV and the anion's p down by up to 0.6 in the five where those were compared, while another choice of orbitals often changes a share by 10 to 60% of itself."}, "notes": ["Our DFT code projects the states on free atoms' orbitals, made orthogonal by Löwdin's method, and our own script averages over energy, so counts and shares are approximate.", "A shell's centre is the mean energy of the middle 80% of its filled states, over all its element's atoms, and its marks are the means around their 10% and 90% points. Its count includes its share of the bonds, so a formally empty shell has one too.", "What a shell has below the lowest energy that is counted, as in the 2s bands of N, O and F, is left out, so its count can be short.", "Energies are from the valence-band top, and states are counted down to −12 eV. A shell may have gaps between its marks, so its centre is a mean and needn't be a level. Weight in a distant band can pull a mark far out, and the centre too.", "The U lowers the filled states of the shell that it acts on and raises the empty ones, so these figures depend on its size.", "The shares of the highest filled and the lowest empty state are means over any states that are degenerate with them. Those within 0.3 eV can differ, since a flatter band nearby can outweigh that state.", "The rest of the states lies in shells that aren't named, such as most elements' outer s, or in no orbital, as between the atoms. Most metals' empty p shells aren't projected on, so their neighbours' counts and shares take in part of that weight.", "The empty d shell of Ca is projected on for the shares, and not for the counts.", "The d shell of Ca is wide enough to take in part of the neighbours' states, so its weight in the filled states can be too high.", "The remaining notes are on the crystal's structure and ground state.", "In our tests on oxides, the gap in r²SCAN with a U missed measured ones by 0.5 eV on average, and was about as often too wide as too narrow.", "r²SCAN+U can choose the wrong magnetic order, or give one to a crystal that really has none."], "structure": {"cell": {"a": 5.425, "b": 5.569, "c": 9.439, "beta": 124.91}, "sites": [["Ca", "4e", 0.237, 0.0495, 0.7486], ["Fe", "2a", 0, 0, 0], ["Nb", "2d", 0.5, 0, 0.5], ["O", "4e", 0.1605, 0.2025, 0.4544], ["O", "4e", 0.251, 0.7084, 0.4518], ["O", "4e", 0.3416, 0.0272, 0.2521]], "relaxed_in": "r²SCAN+U (U = 2.5 eV on Fe)", "starting_structure": "a calculated one from the Alexandria database"}, "values": {"filled_shells": {"Fe 3d": {"electrons_per_atom": 5.6, "centre_eV": -5.55, "lower_mark_eV": -6.5, "upper_mark_eV": -1.6}, "Nb 4d": {"electrons_per_atom": 2.6, "centre_eV": -3.76, "lower_mark_eV": -5.1, "upper_mark_eV": -2.1}, "O 2p": {"electrons_per_atom": 5.1, "centre_eV": -2.26, "lower_mark_eV": -4.5, "upper_mark_eV": -0.7}}, "shares_within_0.3_eV_of_the_valence_band_top_percent": {"O 2p": 79, "Fe 3d": 14, "Nb 4d": 2, "Ca 3d": 1, "the rest": 4}, "shares_within_0.3_eV_of_the_conduction_band_bottom_percent": {"Fe 3d": 77, "Nb 4d": 14, "O 2p": 7, "Ca 3d": 1, "the rest": 1}, "shares_of_the_highest_filled_state_percent": {"O 2p": 80, "Fe 3d": 14, "Ca 3d": 1, "the rest": 4}, "shares_of_the_lowest_empty_state_percent": {"Fe 3d": 73, "Nb 4d": 17, "O 2p": 6, "Ca 3d": 2, "the rest": 2}}, "ground_state": {"method": "r²SCAN+U", "program": "our DFT code", "energy_above_hull_meV_per_atom": 0, "magnetic_order": "antiferromagnetic"}, "run_times": {"this_property": ["Our DFT code, r²SCAN+U single point with density of states, 2 runs (40 atoms, 45 k-points, 490-point k-mesh for the density of states, spin-polarised): 2.3 to 2.5 min each on 16 vCPUs (AMD EPYC).", "Of these, the runs added for the analysis of the shells (methods run: r²SCAN+U) used 40 vCPU-minutes.", "Of these, the runs added for the analysis of the band edges (methods run: r²SCAN+U) used 37 vCPU-minutes.", "A calculation may also rest on runs that weren't added for it."]}}